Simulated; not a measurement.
{"formula": "TiFePt2", "space_group": "P4/mmm", "property": "relaxed structure and formation energy", "method": {"name": "r²SCAN", "program": "our DFT code", "known_error": "On magnetic metals in our tests, it missed measured formation enthalpies by 0.08 eV per atom and volumes by 2% on average. Its competing phases and elements may have used any of our builds. Put on one zero, their energies agreed within 0.13 meV per atom in nine of ten, but about one magnetic run in fifty ended in another state."}, "notes": ["A learned potential took the relaxation's first steps, and DFT finished it. No distortion of lower symmetry was looked for, except any that an order of spins or orbitals brings, so the crystal may be unstable against one.", "The values with spin–orbit coupling rest on a further run, with no atom moved and the spins started along c. All the others leave it out. In our tests on six compounds, our DFT code and VASP differed by 0.01 eV per atom on average in the coupling's effect on the formation energy.", "The hull is built from a list of measured and predicted phases of these elements, in the same method. Most of those were relaxed by a learned potential and then loosely by DFT, which in a few left the potential's cell as it was.", "In our tests the cohesive energies of 22 transition metals missed by 0.4 eV per atom on average, and a compound carries its elements' errors in proportion.", "The states at the Fermi level are averaged over about 0.1 eV.", "The formation energy is relative to ω-Ti (lower in r²SCAN than its usual form), ferromagnetic bcc Fe and fcc Pt.", "r²SCAN puts the magnetic metals Cr, Fe and Co too low in energy beside many of their compounds, so one that has been made can seem unstable, most of all where that element is among its competing phases. In our tests, the formation energies of CoSb, Co₂P, Zr₂Co, HfCo₂, FeGe, FeSi and Cr₃Si lay about 0.1 to 0.2 eV per atom above measured ones, but those of Pt's alloys with Cr or Fe (CrPt₃, FePt, FePt₃ and Fe₃Pt) lay about as far below.", "r²SCAN can give a metal moments that are too large, or that the real one lacks, and can choose the wrong order."], "structure": {"cell": {"a": 3.874, "c": 3.828}, "sites": [["Ti", "1a", 0, 0, 0], ["Fe", "1c", 0.5, 0.5, 0], ["Pt", "2e", 0, 0.5, 0.5]], "relaxed_in": "r²SCAN", "before_relaxation": {"source": "a calculated one from the Alexandria database", "space_group": "P4/mmm", "cell": {"a": 3.819, "c": 3.863}, "sites": [["Ti", "1a", 0, 0, 0], ["Fe", "1c", 0.5, 0.5, 0], ["Pt", "2e", 0, 0.5, 0.5]]}}, "values": {"formation_energy_eV_per_atom": -0.761, "energy_above_hull_meV_per_atom": 14, "cohesive_energy_eV_per_atom": 5.94, "band_gap_eV": 0.0, "states_at_fermi_level_per_eV_per_atom": 0.37, "unenhanced_sommerfeld_coefficient_mJ_per_K2_per_mol_of_atoms": 0.87, "density_g_per_cm3": 14.28, "volume_Å3_per_atom": 14.36, "magnetic_order": "ferrimagnetic", "kind_of_order_is_decided_in_this_method": true, "net_moment_μB_per_formula_unit": 1.97, "formation_energy_with_spin_orbit_eV_per_atom": -0.75, "band_gap_with_spin_orbit_eV": 0.0, "states_at_fermi_level_with_spin_orbit_per_eV_per_atom": 0.37, "dimensions_of_bonding": 3, "is_polar": false, "nearest_neighbours_Å": {"Fe–Pt": 2.72, "Ti–Pt": 2.72}, "neighbours": {"Ti": "8 Pt at 2.72 Å and 4 Fe at 2.74 Å [cuboctahedron]", "Fe": "8 Pt at 2.72 Å and 4 Ti at 2.74 Å [cuboctahedron]", "Pt": "4 Ti at 2.72 Å, 4 Fe at 2.72 Å and 4 Pt at 2.74 Å [cuboctahedron]"}, "shortest_distances_of_other_pairs_Å": {"Ti–Ti": 3.83, "Fe–Fe": 3.83}, "lowest_mixture_of_other_formulas": [{"formula": "Ti3Pt5", "space_group": "Ibam", "share_of_atoms": 0.6, "formation_energy_eV_per_atom": -1.021, "structure_is_from": "the Materials Project"}, {"formula": "Fe5Pt", "space_group": "Cmmm", "share_of_atoms": 0.3, "formation_energy_eV_per_atom": -0.16, "structure_is_from": "Alexandria"}, {"formula": "TiPt3", "space_group": "P6_3/mmc", "share_of_atoms": 0.1, "formation_energy_eV_per_atom": -0.919, "structure_is_from": "the Materials Project"}], "energy_above_that_mixture_meV_per_atom": -8}, "notes_on_the_results": {"notes": ["The crystal lies 14 meV per atom above another structure of this formula, one from Alexandria in space group I4/mmm. That structure has a formation energy of −0.775 eV per atom and 14.4 Å³ per atom, and is listed with 4 atoms in its primitive cell. On its own mesh of k-points, that structure's gap is zero in r²SCAN.", "The relaxed crystal is itself among the listed phases, one from our own calculations."]}, "run_times": {"relaxation_and_ground_state": ["The learned potential PET-OMat, first guess at the structure, which DFT may not use (4 atoms): 5 s on 4 vCPUs (AMD EPYC).", "Our DFT code, r²SCAN single point, 2 runs (4 atoms, spin-polarised): 9 s (150 k-points) and 18 s (686 k-points, light settings) on 4 vCPUs (Intel Xeon).", "Our DFT code, r²SCAN relaxation (4 atoms, 640 k-points, spin-polarised, 6 steps): 16 s on 4 vCPUs (Intel Xeon).", "Our DFT code, r²SCAN relaxation, 4 runs (spin-polarised): from 8 s (8 atoms, 384 k-points, 4 steps) to 15 s (8 atoms, 810 k-points, 4 steps) on 16 vCPUs (Intel Xeon), summing to 49 s.", "Our DFT code, r²SCAN single point, 13 runs: from 7 s (4 atoms, 686 k-points, spin-polarised, light settings) to 32 s (8 atoms, 810 k-points, spin-polarised) on 4 vCPUs, summing to 3.5 min.", "Our DFT code, r²SCAN single point with band energies (4 atoms, 3,456 k-points, bands at 333 k-points, spin-polarised): 6 s on 16 vCPUs (AMD EPYC).", "Our DFT code, r²SCAN single point with density of states (4 atoms, 2,662 k-points, spin-polarised): 34 s on 4 vCPUs (Intel Xeon).", "Our DFT code, r²SCAN+SOC single point with density of states (4 atoms, 2,662 k-points): 23 s on 16 vCPUs (Intel Xeon).", "Together these used 40 vCPU-minutes."]}}